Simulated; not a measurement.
{"material": "amorphous SiO₂/largely crystalline HfO₂ with an oxide layer of 50% Li and 50% U", "family": "dipole layers between amorphous silica and largely crystalline hafnia", "design": {"dopant": "Li", "codopant": "U", "share": 50}, "added_cations_1e14_per_cm2": {"Li": 3.63, "U": 3.63}, "method": "Learned potentials made this structure. NEP89 quenched the two films, and PET-MAD relaxed them, and then, with every mass set to 25 u, melted the middle of the stack at 5000 K, held it at 3200 K for 4.5 ps, cooled it to 1400 K in 9 ps and then to 100 K, and relaxed it. r²SCAN at 500 eV (PAW, Γ point, dipole correction) then relaxed it for up to 12 steps, towards 0.12 eV/Å. Atoms tagged 0 stayed where the potentials put them, and those tagged 2 moved as one body. The undoped stacks' and crystalline oxides' values were calculated beforehand in the DFT code, with the same PAW files. A threshold shift is the vacuum step of a blank, which is the same stack with a layer of HfO₂, less this stack's.", "check_against_measurements": "This method missed its check: for six elements, differences between mean shifts were 0.32 V off, where 0.25 was allowed and predicting no change gives 0.44. That supports a large change's direction, and not its size. The other quantities are unchecked. No measured shift was compared for Li. No measured shift was compared for U.", "limits": "There is no silicon channel, gate metal or fixed charge, and the layer was put at the interface by hand. The potentials have no explicit long-range electrostatics. PET-MAD's energies favour large dipoles more than r²SCAN's do, so it probably exaggerates differences between layers. The slab's free faces can set its gap. The melt's height is fixed by an assumed volume for each oxide, which the added thickness mostly repeats.", "note": "This is one small glass. Its step scatters from glass to glass by 0.6 to 1.2 V, depending on the layer, so only the mean of many is a prediction. A state's shares are as the DFT code divides it among the atoms, and another division would give other shares.", "zero_of_the_shifts": "The blank only adds HfO₂ to HfO₂, which should shift nothing, yet its vacuum step lies 0.26 ± 0.05 V from that of the stack with no layer, for an unknown cause. So the zero of these shifts is unsure by about that much, and those from the blank were mostly more negative than the measured ones.", "threshold_shift_of_all_cells_V": {"mean": -0.603, "standard_error": 0.077, "cells": 122, "mean_from_the_stack_with_no_layer": -0.338}, "r2SCAN": {"vacuum_step_hafnia_less_silica_eV": -0.53, "slab_gap_eV": 1.344, "highest_filled_state_shares": {"O": 0.96, "Si": 0.0, "Hf": 0.04, "U": 0.0, "Li": 0.0}, "lowest_empty_state_shares": {"O": 0.09, "Si": 0.0, "Hf": 0.0, "U": 0.91, "Li": 0.0}, "threshold_shift_V": -0.699, "largest_force_left_eV_per_angstrom": 0.11, "dopants": {"Li": {"effective_coordination_number": 2.71, "oxygen_bond_angstrom": 1.992, "share_of_its_oxygens_on_Si": 0.5, "share_of_its_oxygens_on_Hf": 0.5}, "U": {"effective_coordination_number": 4.16, "oxygen_bond_angstrom": 1.991, "share_of_its_oxygens_on_Si": 0.28, "share_of_its_oxygens_on_Hf": 0.5}}, "Si_O_Si_bridges": 42, "oxygens_on_one_Si": 12, "O_O_bonds": 0}, "structure_from_the_learned_potentials": {"cell_angstrom": [10.5, 10.5, 29.0], "elements": "O Si O O Si Si O O O O O Si O Si O Si O O Si O O O O Si Si O Si O Si O Si O O O Si Si O O Si O O O Si O Si O Si Si Si O O O Si Si O O O Si O O O O O O O Si O O O O O O O O O Hf Hf O O O O O O O O Hf O O O O O O O Hf O O O O O O Hf Hf O O O O Hf O Hf Hf O O O Hf Hf O O O O Hf O O O Hf O Hf O O O Hf Hf Hf O Hf O Hf O Hf Hf Hf Hf O O Hf U O O O O O U U Li O O Li O Li O O O O O O Li U", "tags": "1000001100100110001011011011110010101011100100010011000011100010000010102122111222221221122212122111122111111221111212211121222222222211112211111111111111111111111111", "positions_angstrom": [[8.377, 9.482, 9.694], [5.124, 1.172, 6.289], [5.323, 3.706, 8.627], [8.865, 1.651, 5.992], [7.66, 2.62, 6.511], [10.136, 1.412, 6.962], [8.23, 0.378, 13.823], [4.045, 0.385, 10.398], [8.237, 4.099, 6.259], [4.528, 6.225, 8.633], [0.007, 9.037, 12.061], [8.641, 9.618, 8.119], [7.549, 8.554, 5.268], [5.493, 2.709, 13.12], [4.609, 3.648, 12.138], [0.167, 6.698, 8.653], [8.772, 8.165, 7.417], [3.753, 8.69, 9.094], [3.017, 10.058, 9.466], [9.89, 0.076, 7.841], [9.648, 3.059, 12.835], [4.437, 0.173, 15.178], [0.75, 8.021, 7.857], [9.886, 7.576, 11.669], [1.15, 10.129, 11.781], [2.434, 0.303, 8.153], [7.312, 8.671, 10.636], [8.24, 7.785, 11.62], [3.141, 4.173, 11.624], [3.229, 4.271, 9.996], [5.025, 7.752, 8.678], [9.002, 6.321, 5.449], [6.24, 1.699, 10.301], [10.246, 2.674, 7.991], [9.385, 3.763, 17.516], [6.013, 2.256, 8.824], [0.709, 1.763, 14.265], [3.163, 4.462, 7.23], [0.636, 2.355, 12.768], [2.97, 5.584, 12.359], [6.343, 9.743, 11.372], [3.552, 1.296, 5.909], [1.809, 5.321, 6.928], [0.337, 7.046, 15.581], [9.44, 5.14, 6.477], [1.423, 5.681, 8.481], [2.34, 0.419, 6.543], [8.35, 4.002, 12.338], [8.935, 7.883, 5.809], [7.305, 10.165, 7.395], [1.658, 9.8, 10.277], [8.266, 5.194, 13.468], [4.047, 4.688, 8.622], [1.264, 8.144, 6.308], [5.156, 1.198, 7.927], [0.493, 4.634, 6.207], [6.266, 7.817, 9.726], [5.454, 0.573, 11.176], [0.488, 1.144, 11.642], [9.471, 5.82, 7.955], [0.996, 1.225, 6.138], [10.416, 8.448, 5.404], [1.438, 6.867, 18.261], [2.024, 6.709, 6.061], [6.22, 2.295, 5.799], [6.49, 9.203, 6.346], [7.465, 2.416, 8.115], [5.609, 8.139, 7.202], [10.313, 7.116, 10.15], [2.268, 9.375, 6.021], [1.874, 3.238, 12.144], [5.518, 10.246, 5.612], [4.432, 5.062, 23.682], [3.049, 8.777, 19.535], [6.917, 10.311, 21.915], [8.392, 3.311, 23.302], [6.16, 7.023, 19.264], [8.061, 6.869, 19.445], [0.416, 1.497, 20.074], [1.667, 3.308, 21.916], [4.435, 8.56, 23.679], [6.914, 3.312, 21.919], [9.639, 3.32, 21.714], [4.435, 1.561, 23.679], [5.772, 1.608, 20.083], [5.802, 5.062, 22.209], [4.392, 10.313, 21.722], [2.283, 7.789, 13.611], [9.56, 1.086, 16.317], [1.667, 6.808, 21.918], [1.992, 1.556, 23.729], [9.687, 1.563, 23.668], [8.34, 2.963, 18.432], [0.554, 5.058, 22.201], [3.118, 1.879, 19.562], [7.246, 8.562, 23.73], [1.992, 5.056, 23.731], [0.985, 10.366, 17.863], [4.93, 7.917, 14.437], [5.125, 0.373, 17.904], [4.748, 1.865, 16.345], [0.557, 8.557, 22.199], [4.388, 6.813, 21.724], [5.724, 5.09, 20.091], [9.788, 8.351, 17.883], [6.933, 1.442, 16.302], [7.006, 1.464, 18.382], [0.295, 8.466, 20.16], [1.11, 1.2, 16.24], [0.557, 1.557, 22.198], [7.248, 1.56, 23.729], [7.119, 2.986, 12.947], [10.448, 6.52, 12.742], [10.12, 10.198, 19.38], [4.625, 3.427, 19.602], [1.992, 8.559, 23.73], [0.408, 3.122, 17.702], [6.916, 6.811, 21.92], [1.67, 10.308, 21.913], [9.954, 6.724, 19.309], [8.252, 10.487, 18.799], [2.418, 10.236, 12.76], [9.685, 5.063, 23.675], [1.417, 3.178, 19.493], [9.687, 8.56, 23.67], [8.393, 6.809, 23.303], [4.387, 3.316, 21.724], [9.64, 6.812, 21.714], [7.245, 5.061, 23.732], [3.138, 3.307, 23.308], [8.393, 10.309, 23.3], [5.804, 1.56, 22.208], [9.643, 10.312, 21.714], [3.139, 10.307, 23.305], [5.653, 8.761, 20.085], [4.828, 6.924, 16.274], [3.464, 5.742, 15.143], [2.859, 6.785, 19.58], [3.139, 6.807, 23.308], [5.805, 8.561, 22.207], [4.194, 10.388, 19.601], [5.442, 3.068, 17.831], [0.459, 5.008, 20.055], [1.072, 8.403, 16.918], [1.608, 5.99, 14.129], [8.378, 4.232, 10.804], [5.219, 1.172, 12.645], [3.179, 8.207, 16.366], [1.502, 9.889, 15.416], [8.854, 3.644, 15.899], [8.495, 6.093, 15.38], [8.467, 1.831, 14.852], [4.518, 6.114, 13.494], [9.383, 5.39, 17.598], [6.57, 5.717, 15.634], [7.967, 8.796, 17.41], [2.815, 2.078, 16.588], [0.395, 1.626, 9.51], [4.302, 6.496, 18.278], [6.354, 7.705, 17.396], [0.818, 4.45, 14.68], [5.142, 2.888, 14.656], [8.268, 7.901, 15.247], [2.954, 4.561, 19.537], [8.957, 3.736, 9.112], [3.37, 9.28, 14.452]]}, "structure_after_r2SCAN": {"cell_angstrom": [10.5, 10.5, 29.0], "elements": "O Si O O Si Si O O O O O Si O Si O Si O O Si O O O O Si Si O Si O Si O Si O O O Si Si O O Si O O O Si O Si O Si Si Si O O O Si Si O O O Si O O O O O O O Si O O O O O O O O O Hf Hf O O O O O O O O Hf O O O O O O O Hf O O O O O O Hf Hf O O O O Hf O Hf Hf O O O Hf Hf O O O O Hf O O O Hf O Hf O O O Hf Hf Hf O Hf O Hf O Hf Hf Hf Hf O O Hf U O O O O O U U Li O O Li O Li O O O O O O Li U", "tags": "1000001100100110001011011011110010101011100100010011000011100010000010102122111222221221122212122111122111111221111212211121222222222211112211111111111111111111111111", "positions_angstrom": [[8.358, 9.503, 9.693], [5.124, 1.172, 6.289], [5.323, 3.706, 8.627], [8.865, 1.651, 5.992], [7.66, 2.62, 6.511], [10.136, 1.412, 6.962], [8.127, 0.509, 13.675], [4.008, 0.39, 10.394], [8.237, 4.099, 6.259], [4.528, 6.225, 8.633], [-0.072, 9.093, 12.019], [8.641, 9.618, 8.119], [7.549, 8.554, 5.268], [5.371, 2.765, 12.997], [4.482, 3.628, 11.972], [0.167, 6.698, 8.653], [8.772, 8.165, 7.417], [3.753, 8.69, 9.094], [2.997, 10.046, 9.46], [9.89, 0.076, 7.841], [9.509, 3.167, 12.551], [4.332, 0.287, 15.077], [0.75, 8.021, 7.857], [9.829, 7.623, 11.638], [1.041, 10.201, 11.701], [2.434, 0.303, 8.153], [7.28, 8.696, 10.622], [8.192, 7.8, 11.601], [3.017, 4.186, 11.527], [3.138, 4.264, 9.912], [5.025, 7.752, 8.678], [9.002, 6.321, 5.449], [6.238, 1.68, 10.292], [10.246, 2.674, 7.991], [9.257, 3.918, 17.333], [6.013, 2.256, 8.824], [0.427, 1.878, 14.112], [3.163, 4.462, 7.23], [0.459, 2.424, 12.591], [2.854, 5.604, 12.248], [6.3, 9.748, 11.365], [3.552, 1.296, 5.909], [1.809, 5.321, 6.928], [0.274, 7.203, 15.436], [9.44, 5.14, 6.477], [1.423, 5.681, 8.481], [2.34, 0.419, 6.543], [8.177, 4.091, 12.156], [8.935, 7.883, 5.809], [7.305, 10.165, 7.395], [1.631, 9.778, 10.256], [8.123, 5.24, 13.321], [4.047, 4.688, 8.622], [1.264, 8.144, 6.308], [5.156, 1.198, 7.927], [0.493, 4.634, 6.207], [6.259, 7.82, 9.721], [5.42, 0.577, 11.16], [0.329, 1.186, 11.483], [9.471, 5.82, 7.955], [0.996, 1.225, 6.138], [10.416, 8.448, 5.404], [1.308, 7.034, 18.111], [2.024, 6.709, 6.061], [6.22, 2.295, 5.799], [6.49, 9.203, 6.346], [7.465, 2.416, 8.115], [5.609, 8.139, 7.202], [10.295, 7.129, 10.144], [2.268, 9.375, 6.021], [1.745, 3.255, 12.021], [5.518, 10.246, 5.612], [4.266, 5.259, 23.464], [2.908, 8.955, 19.26], [6.75, 10.508, 21.696], [8.225, 3.508, 23.083], [6.029, 7.216, 19.08], [7.921, 7.032, 19.189], [0.253, 1.694, 19.864], [1.5, 3.505, 21.697], [4.268, 8.757, 23.46], [6.747, 3.509, 21.7], [9.472, 3.517, 21.496], [4.268, 1.758, 23.461], [5.637, 1.811, 19.866], [5.635, 5.259, 21.99], [4.225, 10.51, 21.503], [2.284, 7.902, 13.394], [9.407, 1.217, 16.154], [1.5, 7.005, 21.699], [1.826, 1.753, 23.511], [9.52, 1.76, 23.449], [8.184, 3.147, 18.232], [0.386, 5.256, 21.982], [2.97, 2.072, 19.334], [7.08, 8.759, 23.512], [1.825, 5.253, 23.512], [0.843, 10.549, 17.707], [4.865, 8.068, 14.27], [4.985, 0.566, 17.708], [4.568, 2.026, 16.176], [0.39, 8.754, 21.98], [4.221, 7.01, 21.505], [5.566, 5.284, 19.873], [9.644, 8.504, 17.648], [6.802, 1.629, 16.079], [6.855, 1.645, 18.183], [0.131, 8.674, 19.936], [0.961, 1.343, 16.097], [0.39, 1.754, 21.979], [7.08, 1.757, 23.51], [6.987, 3.05, 12.799], [10.341, 6.572, 12.738], [9.945, 10.416, 19.223], [4.483, 3.619, 19.394], [1.826, 8.756, 23.511], [0.263, 3.256, 17.51], [6.749, 7.008, 21.701], [1.502, 10.506, 21.694], [9.818, 6.903, 19.132], [8.097, 10.665, 18.573], [2.264, 10.454, 12.708], [9.518, 5.26, 23.456], [1.275, 3.37, 19.312], [9.52, 8.757, 23.452], [8.226, 7.006, 23.084], [4.22, 3.514, 21.506], [9.473, 7.009, 21.495], [7.078, 5.258, 23.514], [2.971, 3.504, 23.09], [8.226, 10.507, 23.081], [5.637, 1.758, 21.989], [9.476, 10.509, 21.495], [2.972, 10.504, 23.087], [5.506, 8.959, 19.87], [4.798, 7.062, 16.102], [3.43, 5.833, 14.977], [2.763, 6.942, 19.397], [2.972, 7.004, 23.09], [5.638, 8.759, 21.989], [4.038, 10.563, 19.397], [5.291, 3.249, 17.616], [0.298, 5.182, 19.841], [0.957, 8.575, 16.812], [1.569, 6.114, 14.051], [8.118, 4.361, 10.63], [5.154, 1.193, 12.616], [3.073, 8.299, 16.153], [1.424, 10.044, 15.287], [8.756, 3.8, 15.715], [8.517, 6.198, 15.176], [8.344, 1.974, 14.679], [4.404, 6.306, 13.283], [9.284, 5.547, 17.385], [6.59, 5.918, 15.53], [7.832, 8.999, 17.243], [2.64, 2.289, 16.337], [0.324, 1.632, 9.483], [4.193, 6.66, 18.063], [6.211, 7.952, 17.212], [0.659, 4.609, 14.556], [4.983, 3.043, 14.501], [8.205, 7.966, 14.984], [2.809, 4.756, 19.325], [8.869, 3.769, 9.051], [3.275, 9.41, 14.316]]}, "run_times": ["melt and quench of 2 cells with the learned potential PET-MAD, 64 runs (166 atoms): 2,204 to 5,526 s each on 4 vCPUs (AMD EPYC, Intel Xeon).", "r²SCAN relaxation, 127 runs (166 atoms): 460 to 5,782 s each on 16 vCPUs (AMD EPYC, Intel Xeon).", "HSE06 single point, 4 runs (166 atoms): 668 to 1,312 s each on 16 vCPUs (AMD EPYC, Intel Xeon)."]}